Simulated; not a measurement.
{"formula": "MgWO4", "space_group": "C2/c", "property": "band gap", "method": {"name": "HSE06, without phonons or spin–orbit coupling, but for the values that name the coupling", "program": "dft"}, "notes": ["The change that spin–orbit coupling makes to the gap is from HSE06 made self-consistent with it."], "caution": "The crystal's structure or ground state is in some doubt; see the notes after the results.", "structure": {"cell": {"a": 6.27, "b": 12.001, "c": 4.829, "beta": 129.65}, "sites": [["Mg", "4e", 0, 0.0942, 0.25], ["W", "4e", 0, 0.5966, 0.25], ["O", "8f", 0.2202, 0.3173, 0.7383], ["O", "8f", 0.2396, 0.4587, 0.227]], "relaxed_in": "r²SCAN+rVV10", "starting_structure": "a calculated one from the Alexandria database"}, "values": {"band_gap_eV": 5.32, "gap_type": "direct", "valence_top_at": "Γ", "conduction_bottom_at": "Γ", "least_direct_gap_eV": 5.32, "band_gap_with_spin_orbit_eV": 5.31, "least_direct_gap_with_spin_orbit_eV": 5.31}, "measured": ["Measured on MgWO4 (wolframite, P2/c): band gap 4.06 eV (direct, optical absorption).", "Measured on MgWO4 (wolframite, monoclinic, P2/c): band gap 4.06 eV.", "Measured on MgWO4 (P2/c): optical gap 4.17 eV (at an unstated temperature, by ultraviolet–visible spectroscopy, on a sample made by solid-state reaction)."], "ground_state": {"method": "r²SCAN+rVV10", "program": "dft", "energy_above_hull_meV_per_atom": 81, "band_gap_eV": 4.23, "band_gap_with_spin_orbit_eV": 4.21, "magnetic_order": "none"}, "notes_on_the_results": {"notes": ["The remaining notes are on the crystal's structure and ground state.", "The crystal lies 81 meV per atom above another structure of this formula, a measured one (COD 9013903) in space group P2/c."], "on_the_method": {"known_error": "In our tests on 35 oxides of early transition metals to which it gave over 4 eV, HSE06's gap was always wider than the measured one, mostly an edge of absorption, by 1.0 eV on average."}}, "run_times": {"this_property": ["HSE06 single point with band energies (12 atoms, 45 k-points, bands at 8 k-points): 17 s on 16 vCPUs (AMD EPYC).", "HSE06 single point (12 atoms, 36 k-points): 8 s on 16 vCPUs (AMD EPYC).", "HSE06+SOC single point (12 atoms, 36 k-points): 51 s on 16 vCPUs (AMD EPYC).", "Together these used 20 vCPU-minutes."]}}